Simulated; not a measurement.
{"formula": "Ni5CuB2", "space_group": "Immm", "property": "plasma frequency and Fermi velocity", "method": {"name": "r²SCAN", "program": "The DFT code and BoltzTraP2 26.3.1", "known_error": "In our tests on 28 metals, its plasma frequencies missed the measured ones by 13% in the median and were mostly too high, most of all in the magnets Fe and FeSn, at 1.7 and 2.6 times the measured."}, "notes": ["BoltzTraP2 interpolated the bands from 454 irreducible k-points. The sums over the Fermi surface are at 300 K, without spin–orbit coupling. The plasma frequency is Drude's, unscreened. All electrons are taken to have one mean free path λ, which isn't calculated. Correlations that make electrons heavier are left out."], "structure": {"cell": {"a": 2.998, "b": 5.04, "c": 10.309}, "sites": [["Ni", "2a", 0, 0, 0], ["Ni", "8l", 0, 0.2526, 0.3482], ["Cu", "2d", 0.5, 0, 0.5], ["B", "4i", 0, 0, 0.1973]], "relaxed_in": "r²SCAN", "starting_structure": "a calculated one from the Alexandria database"}, "values": {"plasma_frequency_eV": 4.28, "rms_fermi_velocity_1e5_m_per_s": 4.15, "resistivity_times_mean_free_path_1e-16_ohm_m2": 11.6, "lowest_plasma_frequency_eV": 3.82, "highest_plasma_frequency_eV": 4.83, "resistivity_times_mean_free_path_along_best_axis_1e-16_ohm_m2": 9.22, "resistivity_times_mean_free_path_along_worst_axis_1e-16_ohm_m2": 14.6}, "ground_state": {"method": "r²SCAN", "program": "dft", "energy_above_hull_meV_per_atom": 86, "magnetic_order": "none"}, "notes_on_the_results": {"notes": ["The plasma frequency is 4.83 eV along a, 4.13 along c and 3.82 along b, with a root mean square of 4.28. On their own k-mesh, these sums have 0.40 states per eV and atom at the Fermi level.", "The resistivity times λ is 9.22 × 10⁻¹⁶ Ω m² along a, 12.4 along c and 14.6 along b, with a harmonic mean of 11.6."]}, "run_times": {"this_property": ["r²SCAN single point with band energies (8 atoms, 648 k-points, bands at 171 k-points): 21 s on 4 vCPUs (Intel Xeon).", "r²SCAN single point with band energies, 2 runs (8 atoms, 648 k-points): 8 s (bands at 454 k-points) and 12 s (bands at 320 k-points) on 16 vCPUs.", "BoltzTraP2, band interpolation and Boltzmann transport, 2 runs (8 atoms, 7 bands): 5 s (171 irreducible k-points) and 5 s (454 irreducible k-points) on 4 vCPUs (AMD EPYC).", "Together these used 7.4 vCPU-minutes."]}}